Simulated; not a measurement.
{"formula": "CuP2Se", "space_group": "Pbca", "property": "band gap under pressure", "method": {"name": "r²SCAN+rVV10, from cells of slightly less and more volume with the shape and atoms relaxed, at 0 K", "program": "dft", "known_error": "In our tests of r²SCAN on nine mostly stiff crystals without moments, the gap's dE/d ln V was on average 1.0 eV from the measured one and its dE/dP 7 meV per GPa, though a soft crystal's error per GPa can be many times that."}, "notes": ["Its molecules, chains or layers are only weakly bound to one another, so the modulus, and any slope per GPa, is rough.", "The remaining notes are on the crystal's structure and ground state.", "r²SCAN+rVV10 puts Cu's and Ag's filled d levels too high, so such a compound's gap is typically 0.6 to 1.1 eV too narrow, and can close."], "structure": {"cell": {"a": 5.596, "b": 6.492, "c": 16.638}, "sites": [["Cu", "8c", 0.1613, 0.0742, 0.1205], ["P", "8c", 0.1975, 0.7161, 0.4072], ["P", "8c", 0.1959, 0.52, 0.996], ["Se", "8c", 0.0095, 0.7447, 0.6807]], "relaxed_in": "r²SCAN+rVV10", "starting_structure": "a calculated one from the Materials Cloud three-dimensional crystals database, as copied in the data set Massive Atomic Diversity"}, "values": {"gap_slope_with_pressure_meV_per_GPa": -31.3, "gap_slope_with_log_volume_eV": 1.35, "least_direct_gap_slope_with_log_volume_eV": 1.46, "hydrostatic_bulk_modulus_GPa": 43.2}, "ground_state": {"method": "r²SCAN+rVV10", "program": "dft", "energy_above_hull_meV_per_atom": 0, "band_gap_eV": 0.86, "magnetic_order": "none"}, "notes_on_the_results": {"notes": ["With 2% less and more volume (steps of 0.02 in ln V), and the shape and atoms relaxed, the pressure changes by +0.96 and −0.76 GPa, which is a bulk modulus of 43.2 GPa. Each 1% of volume changes a by 0.14%, b by 0.19% and c by 0.67%.", "The r²SCAN+rVV10 gap changes by −28 meV when squeezed and by +26 meV when stretched, so dE/d ln V is 1.35 eV and dE/dP is −31.3 meV per GPa.", "The least direct gap changes by −31 meV when squeezed and by +27 meV when stretched, so its dE/d ln V is 1.46 eV and its dE/dP is −33.7 meV per GPa."]}, "run_times": {"this_property": ["r²SCAN+rVV10 relaxation in a fixed cell, 8 runs (32 atoms, 72 k-points): from 25 s (2 steps) to 66 s (6 steps) on 16 vCPUs (AMD EPYC), summing to 5.7 min.", "r²SCAN+rVV10 single point with band energies, 3 runs (32 atoms, 40 k-points): from 22 s (bands at 30 k-points) to 35 s (bands at 42 k-points) on 16 vCPUs (AMD EPYC), summing to 84 s.", "Together these used 1.9 vCPU-hours."]}}